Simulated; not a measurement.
{"formula": "Na2Ni5O10", "space_group": "P-1", "property": "band gap", "method": {"name": "HSE06, without phonons or spin–orbit coupling", "program": "dft", "known_error": "In our tests on 44 magnetic insulators of 3d metals, HSE06 missed the measured gap, mostly an edge of absorption, by 0.7 eV on average, and was usually too wide."}, "notes": ["Whether the gap is direct is judged in the zone of the magnetic cell, which is twice as large as the crystal's primitive cell and folds its bands.", "The remaining notes are on the crystal's structure and ground state.", "r²SCAN+U can choose the wrong magnetic order, or give one to a crystal that really has none."], "structure": {"cell": {"a": 4.857, "b": 6.48, "c": 7.018, "alpha": 113.21, "beta": 96.38, "gamma": 104.73}, "sites": [["Na", "2i", 0.3648, 0.2637, 0.7678], ["Ni", "1a", 0, 0, 0], ["Ni", "2i", 0.2007, 0.404, 0.3996], ["Ni", "2i", 0.3992, 0.7973, 0.7994], ["O", "2i", 0.0917, 0.8868, 0.7145], ["O", "2i", 0.1094, 0.4941, 0.6682], ["O", "2i", 0.312, 0.3255, 0.1409], ["O", "2i", 0.3376, 0.8947, 0.0727], ["O", "2i", 0.4957, 0.7022, 0.5312]], "relaxed_in": "r²SCAN+U (U = 2.4 eV on Ni)", "starting_structure": "a calculated one from the Materials Project"}, "values": {"band_gap_eV": 1.96, "gap_type": "indirect, but nearly direct", "least_direct_gap_eV": 1.97, "sizes_of_the_largest_moments_within_atomic_spheres_μB": {"Ni": 1.69}}, "ground_state": {"method": "r²SCAN+U", "program": "dft", "energy_above_hull_meV_per_atom": 19, "band_gap_eV": 0.8, "magnetic_order": "antiferromagnetic"}, "run_times": {"this_property": ["HSE06 single point with band energies (34 atoms, 24 k-points, bands at 6 k-points, spin-polarised): 3.0 min on 16 vCPUs (Intel Xeon)."]}}